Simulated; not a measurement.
{"formula": "InAlSb2", "space_group": "P-4m2", "property": "point defect", "of": {"defect": "Sb vacancy"}, "method": {"name": "DD-RSH-CAM supercell at one k-point, with the atoms held where r²SCAN+rVV10 left them after a search in PBEsol, and corrected for its size", "program": "Our DFT code for the hybrid's energies, with VASP 6.6.1 for the search and the defect's orbitals, our DFT code for the band gap and the permittivities, and pydefect 0.10.1 for the correction", "known_error": "Seven anion vacancies' levels were 0.2 eV from measured ones on average. Those checks against measurement, and any on this hybrid's levels in the notes, took its energies from VASP, and weren't repeated with our DFT code's, which are used here."}, "notes": ["Charges from +3 to −3 were calculated, in a supercell of 48 atoms whose images lie 11.8 Å apart. There, at one mean-value k-point, away from Γ, VASP relaxed 19 defect structures with PBEsol, and then, with r²SCAN+rVV10, the best at each charge that the defect held. A relaxation stops, often at its first step in the second functional, once it is predicted to gain under 4 meV more in the first or 8 meV in the second, and that gain is counted. One that runs out of steps may have up to 50 meV left. The size correction (after Kumagai and Oba) uses a static permittivity of 13.5 to 13.8 by axis.", "The remaining notes are on the crystal's structure and ground state.", "Without spin–orbit coupling, a narrow gap in r²SCAN+rVV10 of a compound of Sb, Te, Hg or Tl can be too wide as well as too narrow.", "With spin–orbit coupling a gap in r²SCAN+rVV10 is usually too narrow, so it needn't be nearer the real one than the gap without."], "caution": "Some of these results are doubtful; see the notes after them.", "structure": {"cell": {"a": 4.476, "c": 6.34}, "sites": [["In", "1a", 0, 0, 0], ["Al", "1c", 0.5, 0.5, 0.5], ["Sb", "2g", 0, 0.5, 0.2669]], "relaxed_in": "r²SCAN+rVV10", "starting_structure": "a calculated one from the Materials Project"}, "values": {"host_band_gap_eV": 1.34, "stable_charges": [1, -1, -3], "further_charges_may_be_stable": true, "transition_levels": [{"charges": "+1/-1", "above_valence_band_eV": 0.67, "below_conduction_band_eV": 0.68}, {"charges": "-1/-3", "above_valence_band_eV": 1.15, "below_conduction_band_eV": 0.19}]}, "ground_state": {"method": "r²SCAN+rVV10", "program": "our DFT code", "energy_above_hull_meV_per_atom": 8, "magnetic_order": "none"}, "notes_on_the_results": {"notes": ["VASP then ran DD-RSH-CAM on five of the defect's structures and on the perfect cell, with the atoms held. Those are the states that were stable in r²SCAN or might become so, and the hybrid hasn't tested any other charge. The valence-band top is the perfect cell's highest level, moved by r²SCAN's step from its k-point to the true top, and the gap of 1.3 eV is DD-RSH-CAM's by our DFT code. These values leave out spin–orbit coupling, which narrows the ground state's gap by 0.22 eV. DD-RSH-CAM's share of exact exchange falls from 100% at short range to 8% at long range, which is the inverse of the crystal's electronic permittivity, and is half way between at 0.4 Å. Our DFT code then ran each of VASP's DD-RSH-CAM supercells again, with its own PAW files, starting from VASP's spins, and sought no other spin. The hybrid's energies and forces, the potentials for its size corrections and the perfect cell's levels are all our DFT code's. VASP's runs give only the shapes and heights of the defect's orbitals, which decide whether a state counts, and the atoms' shares of the spin.", "As the Fermi level rises through the gap, the defect's charge goes from +1 to −1, then −3. (+1/−1) lies 0.67 eV above the valence-band top and 0.68 eV below the conduction-band bottom. It takes more than one electron at once, but there the charge 0 lies 0.04 eV higher, so near that a negative U isn't shown. (−1/−3) lies 1.15 eV above the valence-band top and 0.19 eV below the conduction-band bottom. It takes more than one electron at once, but there the charge −2 lies 0.04 eV higher, so near that a negative U isn't shown.", "Counting from the valence-band top, the study from r²SCAN+rVV10's energies, in HSE06's gap of 1.3 eV, has (+1/−1) at 0.58 eV; (−1/−3) at 1.08 eV. That puts (+1/−1) 0.68 eV and (−1/−3) 0.18 eV below HSE06's conduction-band bottom.", "At a charge of +1, its 2 nearest Al (at first 2.68 Å away) move about 0.55 Å outwards, and its 2 nearest In (at first 2.81 Å away) move about 0.6 Å inwards. At a charge of −1, its 2 nearest Al (at first 2.68 Å away) move about 0.55 Å inwards, and its 2 nearest In (at first 2.81 Å away) move about 0.5 Å inwards. At a charge of −3, its 2 nearest Al (at first 2.68 Å away) move about 0.7 Å inwards, and its 2 nearest In (at first 2.81 Å away) move about 0.8 Å inwards.", "That near the conduction-band bottom, and at so high a charge, (−1/−3) may not lie in the gap at all, given the error of the correction for the cell's size.", "The remaining notes are on the crystal's structure and ground state.", "The crystal lies 8 meV per atom above another structure of this formula, one from Alexandria in space group I-42d."]}, "run_times": {"this_property": ["Our DFT code, r²SCAN DFPT permittivity and Born charges with their ground state (4 atoms, 245 k-points, further k-points of its own for the field's response): 38 s on 4 vCPUs (Intel Xeon).", "Our DFT code, RPA@r²SCAN dielectric matrix at one q-point with its ground state (4 atoms, 4 k-points, 1,140 empty bands, 150 eV screening cutoff): 11 s on 16 vCPUs (AMD EPYC).", "Our DFT code, DD-RSH-CAM single point (4 atoms, 108 k-points): 45 s on 16 vCPUs (Intel Xeon).", "Our DFT code, DD-RSH-CAM's screened stand-in single point with band energies (4 atoms, 108 k-points, bands at 2 k-points): 31 s on 16 vCPUs (Intel Xeon).", "Our DFT code, r²SCAN single point, 2 runs (4 atoms): 3 s (294 k-points) and 6 s (72 k-points) on 4 vCPUs.", "Our DFT code, r²SCAN single point with band energies, 3 runs (4 atoms): from 4 s (245 k-points, bands at 4 k-points) to 13 s (72 k-points, bands at 66 k-points) on 4 vCPUs (Intel Xeon), summing to 27 s.", "Our DFT code, HSE06 single point with band energies (4 atoms, 108 k-points, bands at 2 k-points): 17 s on 16 vCPUs (AMD EPYC).", "Our DFT code, r²SCAN DFPT Γ-point phonons, permittivity and Born charges with their ground state (4 atoms, 245 k-points, further k-points of its own for the field's response): 78 s on 4 vCPUs (Intel Xeon Platinum 8488C).", "pydefect, finite-size charge corrections, 30 runs: 2 to 3 s each on 4 vCPUs, summing to 66 s.", "Our DFT code, DD-RSH-CAM single point of a supercell, 6 runs (1 k-point): from 2.4 min (48 atoms) to 8.4 min (47 atoms) on 4 vCPUs (Intel Xeon), summing to 24 min.", "Its runs, timed or not, include those on the perfect crystal, and the semilocal search for the defect's structures."]}}